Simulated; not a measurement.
{"formula": "SrGe4O9", "space_group": "P321", "property": "Bader charges", "method": {"name": "r²SCAN, with Bader's analysis of the density", "program": "our DFT code", "known_error": "In our tests on over 100 crystals, our DFT code's and VASP's mean charges of an element differed by 0.01 e in the median, and by about 0.3 e at most, in perchlorates, where our DFT code's match a calculation with all the electrons."}, "notes": ["Sites are numbered by element in the order of the structure's list, and are given only where an element's atoms differ by 0.05 e or more.", "A Bader charge is not an oxidation state: in a salt it's usually smaller, and in an alloy it also counts how the atoms share the space.", "Our own script averages the atoms' charges, and gives any maximum of the density on a bond between two like atoms of a non-metal or metalloid to those atoms.", "The remaining notes are on the crystal's structure and ground state.", "The gap in r²SCAN is typically 20 to 30% too narrow, by our tests."], "structure": {"cell": {"a": 11.377, "c": 4.77}, "sites": [["Sr", "3e", 0.3273, 0, 0], ["Ge", "1a", 0, 0, 0], ["Ge", "2d", "1/3", "2/3", 0.1075], ["Ge", "3f", 0.8204, 0, 0.5], ["Ge", "6g", 0.1499, 0.6591, 0.6007], ["O", "3f", 0.5112, 0, 0.5], ["O", "6g", 0.0608, 0.1545, 0.237], ["O", "6g", 0.1102, 0.7851, 0.7056], ["O", "6g", 0.1799, 0.5776, 0.8785], ["O", "6g", 0.2498, 0.5105, 0.3285]], "relaxed_in": "r²SCAN", "starting_structure": "a measured one from the Crystallography Open Database"}, "values": {"mean_charges_e": {"Sr": 1.74, "Ge": 2.51, "O": -1.31}, "charges_of_unlike_sites_e": {"Ge1": 2.56, "Ge2": 2.61, "Ge3": 2.48, "Ge4": 2.48}, "mean_basin_volumes_Å3": {"Sr": 18.7, "Ge": 7.0, "O": 14.6}}, "ground_state": {"method": "r²SCAN", "program": "our DFT code", "energy_above_hull_meV_per_atom": 0, "magnetic_order": "none"}, "run_times": {"this_property": ["Our DFT code, r²SCAN single point with Bader charges (42 atoms, 96 k-points): 21 s on 16 vCPUs (AMD EPYC)."]}}